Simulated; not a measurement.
{"formula": "Mg2Pb", "space_group": "Fm-3m", "property": "the gap in a hybrid made for molecules, with unscreened exchange at long range", "method": {"name": "a long-range corrected hybrid, starting from the crystal as relaxed in r²SCAN", "program": "dft", "settings": {"hybrid": "CAM-B3LYP"}, "run_in": "CAM-B3LYP", "as_run": ["The DFT code calculated the crystal as relaxed in r²SCAN, with no atom moved, in CAM-B3LYP, which has 19% exact exchange at short range and 65% at long range, with parameters fitted to molecules."], "in_general": "CAM-B3LYP (Yanai et al., 2004) and LC-ωPBE (Vydrov and Scuseria, 2006) lack a crystal's screening. Spin–orbit coupling and zero-point motion are left out. Allowing for those, in our tests CAM-B3LYP's gaps were 1 to 3 eV too wide in semiconductors and main-group oxides, and LC-ωPBE's 4 to 5, reaching 5 and 7 with partly filled d shells. CAM-B3LYP was within about 1 eV in alkali halides and alkaline-earth fluorides. The DFT code gives the levels and the moments. Our own scripts find the band edges, taking levels between the k-mesh's points from a like hybrid of shorter range.", "caveats": ["Spin–orbit coupling, which is left out, may narrow this gap. In our tests on 186 insulators with lead, pooled over methods from PBE and r²SCAN to hybrids and G₀W₀, it took 0.3 eV off the gap in the median, and up to 1.4."]}, "notes": ["The DFT code calculated the crystal as relaxed in r²SCAN, with no atom moved, in CAM-B3LYP, which has 19% exact exchange at short range and 65% at long range, with parameters fitted to molecules."], "structure": {"cell": {"a": 6.828}, "sites": [["Mg", "8c", 0.25, 0.25, 0.25], ["Pb", "4a", 0, 0, 0]], "relaxed_in": "r²SCAN", "starting_structure": "a measured one from the Crystallography Open Database"}, "values": {"band_gap_by_CAM-B3LYP_in_eV": 2.23}, "notes_on_the_results": {"notes": ["Band gap (CAM-B3LYP): 2.23 eV, indirect, from Γ to X. The least direct gap is 2.73 eV, at Γ. Spin–orbit coupling, which is left out, may narrow this gap. In our tests on 186 insulators with lead, pooled over methods from PBE and r²SCAN to hybrids and G₀W₀, it took 0.3 eV off the gap in the median, and up to 1.4. r²SCAN's own gap is 0.26 eV, and its least direct gap is 0.67 eV."]}, "run_times": {"this_calculation": ["CAM-B3LYP single point (3 atoms, 6×6×6 k-mesh): 7 s on 16 vCPUs (Intel Xeon).", "The DFT code, double-range-separated hybrid single point with band energies, 2 runs (3 atoms, 6×6×6 k-mesh, bands at 2 k-points): 29 to 30 s each on 16 vCPUs (Intel Xeon).", "Together these used 18 vCPU-minutes."]}}